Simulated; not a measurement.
{"material": "bilayer Nb₃Cl₈", "family": "bilayers of layered halides, oxides and other crystals", "design": {"layer": "Nb3Cl8"}, "joint": "bilayer Nb₃Cl₈", "method": "Two layers in vacuum, at 0 K, with their atoms and lattice relaxed in r²SCAN+rVV10 (PAW, 500 eV, and 700 eV for the lattice). They are also pressed up to 1.2 Å closer and relaxed again, and the lower minimum is kept. Stiffnesses are those between the layers' centres of mass, with each plane of atoms free to move as a whole, and that for shear is the mean of two directions. The parted layers keep the joint's lattice. Where a crystal has two unlike gaps that alternate, only one is calculated. Band gaps are found on a k-mesh, where any spin–orbit shift is r²SCAN's, and any shift to HSE06 is interpolated from a mesh that may be coarser. Energies and forces have no spin–orbit coupling or dipole correction. No other stacking, magnetic order or charge-density wave is sought.", "check_against_measurements": {"summary": "The gap was compared with those of 43 bulk crystals (Crystallography Open Database), 36 of them with halogens outermost. On the 40 that gave a value it was 0.02 Å too wide on average, and 0.11 Å off in a change between two of them, against 1.0 Å for predicting none. Only three had gaps under 2 Å, which came out about 0.16 Å too narrow, and without them the error is 0.09 Å against 0.46. All but one had at most 8 atoms in a layer's cell, as only half of the list does. The comparison leaves out hydroxides, which are unchecked, and five layers with pnictogens outermost that had been compared earlier, one of which was 1.1 Å wider than its bulk crystal. The stiffnesses were compared with 13 crystals' each, nearly all from a bulk crystal's elastic constants or vibrations, which needn't be a bilayer's. A change in the shear stiffness was off by a factor of 2.3, against 2.7 for predicting none, and one in the normal stiffness by a factor of 2.6, which is no better than predicting none. Without that same pnictogen the factors are 1.5 and 1.9. The work of separation is unchecked.", "properties": {"gap between the layers": {"bar": "met", "least_change_taken_as_resolved": "0.35 Å"}}, "failed": {"normal stiffness": "an error in a change of 0.96 in the logarithm, against a bar of 0.25 and 0.88 for predicting no change"}}, "caution": "Some of these results are doubtful; see the notes after them.", "start": "The layers began as they lie in a library's structure of the crystal, in space group 164, which a learned potential had relaxed. Their gap began at 3.40 Å. Once relaxed, they were pressed 1.2 Å closer and relaxed again, which led to the same energy, within 0.002 J/m².", "spins": "The spins began parallel. In one layer as it began, they lower the cell's energy by 0.14 eV. The cell's moment is 2.00 μB.", "k_mesh": [9, 9], "values": {"normal_stiffness_GPa_per_nm": 54.3, "breathing_mode_per_cm": 35.9, "breathing_mode_share_of_rigid_motion": 1.0, "shear_stiffness_GPa_per_nm": 12.3, "shear_modes_per_cm": [17.1, 17.1], "gap_between_outermost_nuclei_angstrom": 2.955, "nearest_atoms": "Cl–Cl", "nearest_distance_angstrom": 3.55, "work_of_separation_J_per_m2": 0.231, "rigid_pull_angstrom_and_J_per_m2": [[-0.357, 0.055], [-0.177, 0.0109], [0.003, 0.0], [0.183, 0.0077], [0.363, 0.0248], [0.543, 0.0456], [0.723, 0.067], [0.903, 0.0871], [1.083, 0.1053]], "one_layer_as_it_lies_in_the_joint": {"method": "HSE06 without spin–orbit coupling", "band_gap_eV": 1.16}, "bilayer": {"method": "HSE06 without spin–orbit coupling", "band_gap_eV": 1.08}}, "structure_before_relaxing": {"lattice_angstrom": [[6.8746, 0.0, 0.0], [-3.4373, 5.9536, 0.0], [0.0, 0.0, 25.92]], "symbols": ["Nb", "Cl", "Cl", "Nb", "Nb", "Cl", "Cl", "Cl", "Cl", "Cl", "Cl", "Nb", "Cl", "Cl", "Cl", "Nb", "Nb", "Cl", "Cl", "Cl", "Cl", "Cl"], "positions_angstrom": [[4.86, 2.806, 9.625], [5.127, 1.009, 11.259], [3.437, 3.936, 11.259], [3.437, 0.342, 9.625], [2.014, 2.806, 9.625], [0.0, 3.969, 10.97], [0.0, 1.979, 8.283], [-1.724, 4.964, 8.283], [3.437, 1.985, 7.802], [1.724, 4.964, 8.283], [1.748, 1.009, 11.259], [-1.423, 3.148, 16.295], [0.0, 2.018, 14.661], [-1.69, 4.945, 14.661], [0.0, 3.969, 18.118], [1.423, 3.148, 16.295], [0.0, 5.612, 16.295], [3.437, 3.975, 17.637], [3.437, 1.985, 14.95], [5.161, 0.989, 17.637], [1.69, 4.945, 14.661], [1.714, 0.989, 17.637]], "layer": [0, 0, 0, 0, 0, 0, 0, 0, 0, 0, 0, 1, 1, 1, 1, 1, 1, 1, 1, 1, 1, 1]}, "structure": {"lattice_angstrom": [[6.7381, 0.0, 0.0], [-3.369, 5.8353, 0.0], [0.0, 0.0, 25.92]], "symbols": ["Nb", "Cl", "Cl", "Nb", "Nb", "Cl", "Cl", "Cl", "Cl", "Cl", "Cl", "Nb", "Cl", "Cl", "Cl", "Nb", "Nb", "Cl", "Cl", "Cl", "Cl", "Cl"], "positions_angstrom": [[4.766, 2.751, 9.839], [5.04, 0.981, 11.481], [3.369, 3.874, 11.481], [3.369, 0.332, 9.839], [1.972, 2.751, 9.839], [0.0, 3.89, 11.189], [0.0, 1.924, 8.486], [-1.702, 4.873, 8.486], [3.369, 1.945, 7.998], [1.702, 4.873, 8.486], [1.698, 0.981, 11.481], [-1.397, 3.084, 16.078], [0.0, 1.961, 14.436], [-1.671, 4.855, 14.436], [0.0, 3.89, 17.919], [1.397, 3.084, 16.078], [0.0, 5.503, 16.078], [3.369, 3.911, 17.431], [3.369, 1.945, 14.728], [5.071, 0.962, 17.431], [1.671, 4.855, 14.436], [1.667, 0.962, 17.431]], "layer": [0, 0, 0, 0, 0, 0, 0, 0, 0, 0, 0, 1, 1, 1, 1, 1, 1, 1, 1, 1, 1, 1]}, "notes_on_the_results": {"known_limit": "A layer of Nb₃Cl₈, Nb₃Br₈ or Nb₃I₈ has two unlike faces, so its crystal can have two unlike gaps that alternate. These values are for only one of them. The general doubt about false spins doesn't apply to Nb₃Cl₈, which is a Mott insulator with one half-filled band, and whose gap photoemission shows (Gao et al., arXiv:2205.11462).", "warnings": ["These spins may be false, since r²SCAN can give spins, and with them a band gap, to a metal that has neither."]}, "run_times": ["r²SCAN+rVV10 single points, 2 runs (11 atoms): 17 to 22 s each on 16 vCPUs (AMD EPYC).", "r²SCAN+rVV10 relaxation of the lattice in the DFT code, 2 runs (22 atoms): 123 to 474 s each on 16 vCPUs (AMD EPYC, Intel Xeon).", "r²SCAN+rVV10 relaxation, 3 runs (11 to 22 atoms): 14 to 36 s each on 16 vCPUs (AMD EPYC).", "r²SCAN+rVV10 single points, 54 runs (22 atoms): 13 to 183 s each on 16 vCPUs (AMD EPYC, Intel Xeon).", "r²SCAN+rVV10 band edges, 4 runs (11 to 22 atoms): 24 to 62 s each on 16 vCPUs (AMD EPYC, Intel Xeon).", "HSE06 band edges, 2 runs (11 to 22 atoms): 153 to 233 s each on 16 vCPUs (AMD EPYC)."]}